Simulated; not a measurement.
{"formula": "C10H17N3O5S", "space_group": "P2_1", "property": "refractive index and optical absorption", "method": {"name": "r²SCAN+rVV10 by independent particles, moved to HSE06's gap, without excitons, local fields, phonons or spin–orbit coupling", "program": "dft", "known_error": "In our tests on three crystals of molecules or rare-gas atoms the refractive index was 6 to 9% too high, partly because their relaxed cells are denser than the measured ones."}, "notes": ["Local fields, which are strong in a molecule or a molecular ion, would lower the index most along its bonds, and can halve the birefringence, though they hardly changed a carbonate's.", "The onsets rest on HSE06's gap, which is too narrow in such crystals, and leave out excitons, which lower a real edge and so take back much of that error, or reverse it. In our two tests, that gap lay 0.3 and 0.4 eV above the measured edge of absorption.", "Coordinates of k are in the reciprocal axes of the conventional cell.", "The remaining notes are on the crystal's structure and ground state.", "In a crystal of molecules, the gap in r²SCAN+rVV10 was typically 35 to 45% narrower than by G₀W₀ in our tests."], "values": {"refractive_index_at_long_wavelengths": 1.85, "electronic_permittivity": 3.43, "refractive_index_at_589_nm": 1.96, "refractive_index_at_589_nm_by_polarisation": {"at 43° from a": 1.8, "along b": 1.89, "at 35° from c": 2.16}, "birefringence_at_long_wavelengths": 0.256, "birefringence_at_589_nm": 0.369, "abbe_number": 8.5, "onset_of_direct_absorption_at_1_per_μm_eV": 3.35, "onset_above_band_gap_eV": 0.0, "onset_of_direct_absorption_at_10_per_μm_eV": 3.36, "direct_absorption_at_589_nm_per_μm": 0, "efficiency_of_an_ideal_solar_cell_0.5_μm_thick_by_direct_absorption_percent": 2.0}, "structure": {"cell": {"a": 4.599, "b": 10.158, "c": 13.464, "beta": 98.41}, "sites": [["C", "2a", 0.0191, 0, 0.4611], ["C", "2a", 0.0745, 0.4666, 0.6386], ["C", "2a", 0.0566, 0.0271, 0.2865], ["C", "2a", 0.0715, 0.8988, 0.8424], ["C", "2a", 0.1706, 0.68, 0.2967], ["C", "2a", 0.236, 0.0948, 0.4875], ["C", "2a", 0.2759, 0.5505, 0.2589], ["C", "2a", 0.2795, 0.1232, 0.3103], ["C", "2a", 0.3602, 0.1566, 0.4124], ["C", "2a", 0.4108, 0.1807, 0.231], ["H", "2a", -0.0147, 0.7179, 0.2445], ["H", "2a", 0.0293, 0.92, 0.6926], ["H", "2a", 0.1045, 0.669, 0.3707], ["H", "2a", 0.2014, 0.4407, 0.8232], ["H", "2a", 0.2451, 0.3937, 0.6583], ["H", "2a", 0.2648, 0.3873, 0.4867], ["H", "2a", 0.3038, 0.1219, 0.5651], ["H", "2a", 0.3456, 0.7531, 0.302], ["H", "2a", 0.3136, 0.1013, 0.9762], ["H", "2a", 0.3289, 0.1481, 0.155], ["H", "2a", 0.3581, 0.563, 0.1877], ["H", "2a", 0.3684, 0.763, 0.9072], ["H", "2a", 0.3574, 0.7807, 0.6202], ["H", "2a", 0.354, 0.5926, 0.0294], ["H", "2a", 0.3326, 0.8997, 0.1396], ["H", "2a", 0.4547, 0.5096, 0.3125], ["H", "2a", 0.4794, 0.2872, 0.8974], ["O", "2a", -0.0193, 0.9978, 0.1891], ["O", "2a", 0.0957, 0.4421, 0.4626], ["O", "2a", 0.4424, 0.7537, 0.5601], ["O", "2a", 0.4798, 0.355, 0.8452], ["O", "2a", 0.4911, 0.1557, 0.9808], ["N", "2a", 0.0422, 0.4534, 0.2443], ["N", "2a", 0.2807, 0.8065, 0.8407], ["N", "2a", 0.3791, 0.7672, 0.7544], ["S", "2a", 0.025, 0.4354, 0.0428]], "relaxed_in": "r²SCAN+rVV10", "starting_structure": "a measured one from the Crystallography Open Database"}, "ground_state": {"method": "r²SCAN+rVV10", "program": "dft", "energy_above_hull_meV_per_atom": 177, "magnetic_order": "none"}, "notes_on_the_results": {"notes": ["Every transition is moved up by 0.73 eV, which makes the least direct gap 3.35 eV, as in HSE06. That is also its band gap.", "The transition across r²SCAN+rVV10's least direct gap, at the zone-boundary point k = (0.5, 0, 0), is allowed: its Kane energy 2|p|²/m is 2.18 eV, as a mean over polarisations. That is summed over the 2 transitions within about 0.03 eV of the lowest. Another strong transition lies only 0.10 eV higher, and isn't counted.", "Some polarisation reaches 1 per μm at 3.35 eV, and at 3.86 eV all of them do, a spread of 0.51 eV. The first polarisation lies at 30° from a and the last at 48° from a, 78° apart.", "Up to 10 eV, the mean ε₂, smoothed by 0.1 eV, has peaks of 5.6 at 3.5 eV, 2.5 at 6.1 eV, 1.7 at 6.6 eV and 1.5 at 8.9 eV."]}, "run_times": {"this_property": ["HSE06 single point with band energies (72 atoms, 20 k-points, bands at 7 k-points): 91 s on 32 vCPUs (Intel Xeon).", "r²SCAN+rVV10 single point with independent-particle optics (72 atoms, 36 k-points, 18-point k-mesh for the optics, 268 bands, k·p interpolation between the k-points): 98 s on 16 vCPUs (Intel Xeon).", "r²SCAN+rVV10 single point with independent-particle optics (72 atoms, 36 k-points, 1 k-point for the optics, 97 empty bands): 51 s on 16 vCPUs (Intel Xeon).", "Together these used 88 vCPU-minutes."]}}